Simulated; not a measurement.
{"formula": "Cs2SbBr5", "space_group": "I4mm", "property": "refractive index and optical absorption", "method": {"name": "r²SCAN+rVV10 by independent particles, moved to HSE06's gap, without excitons, local fields, phonons or spin–orbit coupling", "program": "dft", "known_error": "In our tests on 54 crystals with direct gaps over 1.2 eV, it missed the refractive index measured below the gap by 3% on average, while Abbe numbers were about a quarter too high, and absorption near the edge was often only half the measured."}, "notes": ["The onsets share the error of HSE06's gap. In our tests on 31 oxides and halides of Zn, Cd, Ga, In, Ge, Sn or Sb, HSE06's gap was nearly always narrower than the measured one, by 0.55 eV on average.", "Coordinates of k are in the reciprocal axes of the conventional cell.", "The remaining notes are on the crystal's structure and ground state.", "The gap of a halide in r²SCAN+rVV10 is typically 25 to 35% too narrow, by our tests."], "caution": "Some of these results are doubtful; see the notes after them.", "structure": {"cell": {"a": 8.024, "c": 9.721}, "sites": [["Cs", "4b", 0, 0.5, 0], ["Sb", "2a", 0, 0, 0.2574], ["Br", "2a", 0, 0, 0.9972], ["Br", "8c", 0.2459, 0.2459, 0.2488]], "relaxed_in": "r²SCAN+rVV10", "starting_structure": "a calculated one from the Alexandria database"}, "values": {"refractive_index_at_long_wavelengths": 1.93, "electronic_permittivity": 3.72, "refractive_index_at_589_nm": 2.01, "refractive_index_at_589_nm_by_polarisation": {"across c": 2.08, "along c": 1.87}, "birefringence_at_long_wavelengths": 0.164, "birefringence_at_589_nm": 0.21, "abbe_number": 15, "onset_of_direct_absorption_at_1_per_μm_eV": 3.66, "onset_above_band_gap_eV": 0.35, "onset_of_direct_absorption_at_10_per_μm_eV": 3.71, "direct_absorption_at_589_nm_per_μm": 0, "efficiency_of_an_ideal_solar_cell_0.5_μm_thick_by_direct_absorption_percent": 0.6}, "ground_state": {"method": "r²SCAN+rVV10", "program": "dft", "energy_above_hull_meV_per_atom": 27, "magnetic_order": "none"}, "notes_on_the_results": {"notes": ["Every transition is moved up by 0.56 eV, which makes the least direct gap 3.66 eV, as in HSE06. The band gap in HSE06 is 3.31 eV, and without phonons nothing is absorbed between the two.", "The transition across r²SCAN+rVV10's least direct gap, at the zone-boundary point k = (0.5, 0, 0.5), is allowed: its Kane energy 2|p|²/m is 1.31 eV, as a mean over polarisations (1.9 across c and 0.19 along c).", "The polarisations' onsets lie close together: their spread, from where one reaches 1 per μm to where all do, is 0.01 eV.", "Up to 11 eV, the mean ε₂, smoothed by 0.1 eV, has 5 peaks, of which the lowest in energy and the most prominent are 1.7 at 3.8 eV, 6.0 at 4.7 eV, 3.6 at 5.7 eV and 3.7 at 9.3 eV.", "Spin–orbit coupling, which is left out, narrows the least direct gap by 0.08 eV, and may move the onsets by as much."]}, "run_times": {"this_property": ["HSE06 single point with band energies (8 atoms, 3×3×3 k-mesh, bands at 4 k-points): 16 s on 16 vCPUs (AMD EPYC).", "r²SCAN+rVV10 single point with independent-particle optics (8 atoms, 75 k-points, 87 bands, k·p interpolation between the k-points): 37 s on 4 vCPUs (Intel Xeon).", "r²SCAN+rVV10 single point with independent-particle optics (8 atoms, 75 k-points, 1 k-point for the optics, 21 empty bands): 27 s on 4 vCPUs (Intel Xeon).", "Together these used 8.5 vCPU-minutes."]}}